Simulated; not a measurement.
{"material": "amorphous Ti₄₉B₃₁Ta₂₀", "family": "amorphous metals", "design": {"base": "Ti", "second": "Ta", "second_percent": 20, "third": "B", "third_percent": 31, "fourth": null, "fourth_percent": 0}, "nominal_atomic_percent": {"B": 31.0, "Ta": 20.0, "Ti": 49.0}, "method": "The learned potential PET-MAD-S 1.6 cooled 6 melts of about 100 atoms (starting temperature 3900 to 4500 K) at 110 to 120 K/ps, with its pressure corrected to DFT's, to 45% of their starting temperature, and then to 300 K in a few ps. r²SCAN then relaxed each glass's atoms and volume at 0 K. So fast a quench leaves more disorder than a real glass has, and the composition may really crystallise or unmix. VASP then calculated the cells in r²SCAN at one k-point, without spin. A cell counts as relaxed if no force is over 0.15 eV/Å. For the moduli, our DFT code relaxed the atoms of each cell further, to a tolerance of 0.01 eV/Å, in r²SCAN at one k-point, at VASP's volume and with spin treated as in VASP. In the cells that gave moduli, no atom moved by more than 0.12 Å. Our DFT code then relaxed the atoms again under each of six strains, at ±1%. A cell gives no moduli if an atom then moves by over 0.15 Å. The cells that stay elastic may be stiffer than the others. A standard error from two or three cells can be far too small. One k-point is coarse for a metal, so a finer mesh could move the moduli either way. The moduli are Voigt's averages, an upper bound. Neighbours are counted within the mean of their solid-angle shells (but within 0.4 Å of the sum of their covalent radii for a pair of B or P with B, Si, P or Ge), and their means are over the atoms. The mean bond length averages each kind of bond's median. In the list of neighbours alone, the pairs of Ta and Ti with any metal are instead counted up to the first minimum in each pair's radial distribution function, pooled over our metallic glasses: 3.94 Å for Ta–Ta, 3.96 Å for Ta–Ti and 3.84 Å for Ti–Ti. Those minima are broad, and cutoffs that were 0.1 Å shorter would lower the count around Ta by 2% and Ti by 2%. The longest of those pairs needn't touch. The solid-angle shells leave out a large atom's furthest neighbours, so the mean coordination number is under this list's average of 13.1, and the mean bond length is shorter than it would be over this list's pairs. Counts up to those minima weren't in the check against measurements. The formation energy is from the elements' crystals and molecules, whose runs had their own cutoff and k-meshes, with no correction.", "check_against_measurements": {"summary": "Against measurements on amorphous metals, this method's mean error, and its root-mean-square error in a change, were: density 3% high and 9% (31 cases); Young's modulus 9% low and 17% (58 cases, and 2 with no value). Over amorphous materials of all sorts, they were 1% high and 2% for 50 bond lengths, and 1% high and 13% for 53 coordination numbers. No formation energy or thermal conductivity was compared. Magnetisations were compared almost only for alloys rich in Fe, Co and Ni. The spins start parallel, so a dilute alloy can keep a moment here and really be no ferromagnet, as Co₄₅Y₅₅ did, with 0.12 T. Moduli for which DFT relaxed the atoms under strain, as here, weren't compared with measurements. In those that were, a learned potential proposed how the atoms shift, which relaxes them less fully, and so gives stiffer values. So this record's method is probably further below measured moduli, on average, than that comparison shows.", "properties": {"density": {"bar": "missed, with an error in a change of 9%, against a bar of 5.5% and 80% for predicting no change", "least_change_taken_as_resolved": "10%"}, "Young's modulus": {"bar": "unchecked", "least_change_taken_as_resolved": "22%"}}}, "density_g_per_cm3": {"mean": 7.554, "standard_error": 0.018, "cells": 6}, "youngs_modulus_gpa": {"mean": 141.019, "standard_error": 8.7, "cells": 3}, "mean_coordination": {"mean": 11.57, "standard_error": 0.058, "cells": 6}, "mean_bond_length_angstrom": {"mean": 2.686, "standard_error": 0.004, "cells": 6}, "formation_energy_ev_per_atom": {"mean": -0.247, "standard_error": 0.005, "cells": 6}, "reuss_lower_bound_on_youngs_modulus_gpa": 130.438, "neighbours": {"B": {"B": {"number": 1.0, "median_distance_angstrom": 1.753}, "Ta": {"number": 2.215, "median_distance_angstrom": 2.403}, "Ti": {"number": 5.323, "median_distance_angstrom": 2.379}}, "Ta": {"B": {"number": 3.433, "median_distance_angstrom": 2.403}, "Ta": {"number": 3.033, "median_distance_angstrom": 2.977}, "Ti": {"number": 8.842, "median_distance_angstrom": 3.026}}, "Ti": {"B": {"number": 3.367, "median_distance_angstrom": 2.379}, "Ta": {"number": 3.609, "median_distance_angstrom": 3.026}, "Ti": {"number": 8.116, "median_distance_angstrom": 3.001}}}, "notes_on_the_results": {"remarks": ["Cell 1 gave no elastic constants. An atom moved by over 0.15 Å under a strain of 1%, which doesn't count as elastic.", "Cell 2 gave no elastic constants. An atom moved by over 0.15 Å under a strain of 1%, which doesn't count as elastic.", "Cell 6 gave no elastic constants. An atom moved by over 0.15 Å under a strain of 1%, which doesn't count as elastic."]}, "run_times": ["tight r²SCAN relaxation in our DFT code, 6 runs (98 to 102 atoms): 24 to 42 s each on 16 vCPUs (AMD EPYC).", "r²SCAN relaxations in our DFT code at a strain of each sign, 22 runs (98 to 102 atoms): 40 to 164 s each on 16 vCPUs (AMD EPYC, Intel Xeon)."]}